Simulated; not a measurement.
{"material": "amorphous Hf₀.₈La₀.₂O₁.₉ on In₂AsP", "family": "amorphous insulators on silicon, germanium and other cubic channels", "design": {"channel": "In2AsP", "host": "Hf", "guest": "La", "share": 0.2, "nitrogen": 0}, "what": "one periodic stack of amorphous Hf₀.₈La₀.₂O₁.₉ and In₂AsP(001), with two interfaces", "formula": "Hf40In48La10As20O107P20", "method": "A stack is periodic, with two abrupt interfaces on In₂AsP(001), and has no native oxide, interlayer, hydrogen or fixed charge. Both of the channel's faces end in In. The insulator has just enough extra anions to take the electrons of the faces' cut bonds. The channel is an unstrained, ordered cell of eight atoms, and not a random alloy. The insulator was melted and quenched between the faces by the learned potential PET-MAD, with every mass set to 25 u, under restraints that keep the channel whole, its back bonds free of anions, the anions apart and the film unpolarised. Then r²SCAN relaxed it for up to about eight steps at one k-point, with the channel's inner planes held, and lined up the two sides by the potentials at their atoms. The insulator's edges are medians over 6 cells of the glass alone, which PET-MAD quenched and r²SCAN relaxed. They are from PBE0 with 1/ε∞ of exact exchange, in one snapshot of PET-MAD's zero-point and 300 K vibrations. The channel's edges are HSE06's at r²SCAN's lattice, with the valence edge raised as spin–orbit coupling raises r²SCAN's. The code is our DFT code, but for the channel's lattice and spin–orbit shift and the glass's ε∞, which are VASP's.", "check_against_measurements": {"summary": "This method failed its check, against internal photoemission from one group on 12 channels and photoemission from seven groups on silicon. Between channels, a change in the insulator's conduction edge over the channel's valence edge was 0.68 eV off (root mean square), where 0.5 was allowed and predicting no change gives 0.70. A change of insulator was 0.69 eV off for electrons, against 0.64, and 0.87 for holes, against 0.92. Without silica, both were about twice as far off as predicting no change. Against internal photoemission, the conduction edges of insulators other than silica lay 0.5 eV too low on silicon, on average, and 0.5 eV too high on germanium. Barriers for holes were 0.7 eV too high on average, and Al₂O₃'s and HfO₂'s on silicon 0.9 to 2.3 eV too high. Nine of the alloy channels weren't compared, SiGe among them. The channel's gap, which the barrier for electrons subtracts, is unchecked, as are the density, the permittivity and the bonds.", "properties": {}}, "caveats": ["The potential feels no long-range field, and it sets where the ions near the interface end up, and so the interface's dipole. Melting eight pairs again in r²SCAN moved their mean barriers by up to 0.7 eV, and the standard errors leave that out.", "A stack has a gap if r²SCAN gives it over 0.3 eV at its one k-point. The others are averaged in, and the mean is unsound if they are the majority.", "By our own rule, a cell is partly crystallised if its cations' strongest Bragg peak is over half a perfect crystal's. Glassy ones have 0.15 to 0.4 of it, and some lie between.", "The hybrid's gaps of these glasses can miss those of real films by about 2 eV either way. Silica's is 9.9 eV against a measured 8.9 (Afanas'ev and Stesmans, 2000)."], "this_stack": {"electron_barrier_ev": 3.177, "hole_barrier_ev": 2.292, "r2scan_gap_at_one_k_point_ev": 1.337}, "mean_of_all_stacks": {"electron_barrier_ev": 3.024, "hole_barrier_ev": 2.449, "percent_with_a_gap": 100.0}, "partly_crystallised": false, "strongest_bragg_peak_of_the_cations": 0.154, "mean_atom_of_the_channel_faces": {"bonds_to_insulator_anions": 2.5, "bonds_to_insulator_cations": 0.062, "bonds_along_the_face": 0.0, "share_with_under_four_bonds": 0.0}, "largest_force_left_ev_angstrom": 0.034, "quench_ps": 13.8, "structure_from_learned_potential": {"lattice_angstrom": [[12.012, 0.0, 0.0], [0.0, 12.012, 0.0], [0.0, 0.0, 32.238]], "sites_fractional": [["In", 0.0313, 0.0902, 0.4986], ["In", 0.2571, 0.2608, 0.4589], ["In", 0.994, 0.4905, 0.4622], ["In", 0.2206, 0.7366, 0.4532], ["In", 0.5488, 0.0075, 0.4764], ["In", 0.7411, 0.247, 0.4554], ["In", 0.462, 0.5002, 0.4654], ["In", 0.6971, 0.7159, 0.4663], ["P", 0.118, 0.369, 0.4152], ["As", 0.3877, 0.11, 0.4267], ["P", 0.105, 0.8881, 0.4229], ["As", 0.368, 0.627, 0.4112], ["P", 0.6044, 0.3775, 0.4212], ["As", 0.8933, 0.1131, 0.4268], ["P", 0.6283, 0.8753, 0.4202], ["As", 0.8626, 0.6252, 0.4223], ["In", 0.9978, 0.2412, 0.3721], ["In", 0.2411, 0.9907, 0.3753], ["In", 0.0025, 0.7536, 0.3745], ["In", 0.2385, 0.4943, 0.37], ["In", 0.4974, 0.2428, 0.3734], ["In", 0.7544, 0.9985, 0.3745], ["In", 0.5062, 0.7543, 0.3709], ["In", 0.7395, 0.4958, 0.3739], ["P", 0.125, 0.125, 0.326], ["As", 0.375, 0.375, 0.326], ["P", 0.125, 0.625, 0.326], ["As", 0.375, 0.875, 0.326], ["P", 0.625, 0.125, 0.326], ["As", 0.875, 0.375, 0.326], ["P", 0.625, 0.625, 0.326], ["As", 0.875, 0.875, 0.326], ["In", 0.004, 0.0, 0.2794], ["In", 0.246, 0.25, 0.2794], ["In", 0.004, 0.5, 0.2794], ["In", 0.246, 0.75, 0.2794], ["In", 0.504, 0.0, 0.2794], ["In", 0.746, 0.25, 0.2794], ["In", 0.504, 0.5, 0.2794], ["In", 0.746, 0.75, 0.2794], ["P", 0.125, 0.375, 0.2329], ["As", 0.375, 0.125, 0.2329], ["P", 0.125, 0.875, 0.2329], ["As", 0.375, 0.625, 0.2329], ["P", 0.625, 0.375, 0.2329], ["As", 0.875, 0.125, 0.2329], ["P", 0.625, 0.875, 0.2329], ["As", 0.875, 0.625, 0.2329], ["In", 0.004, 0.25, 0.1863], ["In", 0.246, 0.0, 0.1863], ["In", 0.004, 0.75, 0.1863], ["In", 0.246, 0.5, 0.1863], ["In", 0.504, 0.25, 0.1863], ["In", 0.746, 0.0, 0.1863], ["In", 0.504, 0.75, 0.1863], ["In", 0.746, 0.5, 0.1863], ["P", 0.125, 0.125, 0.1397], ["As", 0.375, 0.375, 0.1397], ["P", 0.125, 0.625, 0.1397], ["As", 0.375, 0.875, 0.1397], ["P", 0.625, 0.125, 0.1397], ["As", 0.875, 0.375, 0.1397], ["P", 0.625, 0.625, 0.1397], ["As", 0.875, 0.875, 0.1397], ["In", 0.0036, 0.0023, 0.092], ["In", 0.2417, 0.252, 0.0965], ["In", 0.001, 0.5043, 0.0946], ["In", 0.254, 0.7398, 0.0936], ["In", 0.5112, 0.9952, 0.0958], ["In", 0.7449, 0.2553, 0.089], ["In", 0.5011, 0.5063, 0.0898], ["In", 0.753, 0.7429, 0.0918], ["P", 0.1097, 0.3653, 0.0516], ["As", 0.3788, 0.1288, 0.0547], ["P", 0.1243, 0.8633, 0.0509], ["As", 0.363, 0.616, 0.039], ["P", 0.6242, 0.3879, 0.0404], ["As", 0.8857, 0.134, 0.0395], ["P", 0.6253, 0.8687, 0.0474], ["As", 0.8895, 0.6248, 0.0414], ["In", 0.9873, 0.2904, 0.9899], ["In", 0.2557, 0.9905, 0.0152], ["In", 0.0463, 0.7269, 0.9946], ["In", 0.225, 0.4379, 0.9945], ["In", 0.506, 0.2333, 0.0033], ["In", 0.7438, 0.0012, 0.0047], ["In", 0.4693, 0.7852, 0.0029], ["In", 0.7517, 0.5233, 0.99], ["Hf", 0.5012, 0.0848, 0.6375], ["O", 0.784, 0.9324, 0.7432], ["Hf", 0.3211, 0.8213, 0.6376], ["Hf", 0.8129, 0.3987, 0.8108], ["O", 0.9335, 0.8442, 0.9671], ["Hf", 0.8085, 0.8229, 0.9264], ["O", 0.1662, 0.2034, 0.5106], ["O", 0.1446, 0.5965, 0.4805], ["O", 0.8935, 0.2104, 0.6615], ["Hf", 0.8914, 0.8052, 0.7366], ["La", 0.243, 0.1965, 0.6803], ["Hf", 0.7427, 0.0612, 0.7824], ["Hf", 0.1498, 0.9195, 0.719], ["O", 0.6364, 0.4978, 0.9345], ["Hf", 0.3998, 0.7013, 0.7376], ["O", 0.5232, 0.6268, 0.8584], ["O", 0.0203, 0.916, 0.759], ["O", 0.4343, 0.1499, 0.9457], ["O", 0.3257, 0.4029, 0.4871], ["La", 0.6576, 0.3713, 0.6225], ["O", 0.1601, 0.4707, 0.8085], ["O", 0.023, 0.4485, 0.5248], ["O", 0.5486, 0.7021, 0.7617], ["O", 0.4193, 0.5734, 0.9364], ["La", 0.7773, 0.0221, 0.6727], ["Hf", 0.0513, 0.595, 0.7933], ["O", 0.8485, 0.3647, 0.4816], ["O", 0.7886, 0.9488, 0.5361], ["Hf", 0.2573, 0.1988, 0.5688], ["O", 0.2417, 0.5471, 0.8805], ["O", 0.3976, 0.9053, 0.8413], ["O", 0.2634, 0.3148, 0.7447], ["O", 0.3154, 0.811, 0.502], ["O", 0.5272, 0.9817, 0.8955], ["O", 0.9191, 0.3568, 0.7605], ["O", 0.2959, 0.7726, 0.8856], ["O", 0.7782, 0.2564, 0.5825], ["O", 0.7979, 0.2046, 0.8137], ["O", 0.5684, 0.1669, 0.8633], ["Hf", 0.7276, 0.6188, 0.5732], ["O", 0.1306, 0.1701, 0.6075], ["Hf", 0.0255, 0.5207, 0.6121], ["O", 0.0349, 0.7059, 0.7384], ["La", 0.6585, 0.5219, 0.7338], ["O", 0.6245, 0.1153, 0.9868], ["O", 0.9493, 0.507, 0.8273], ["La", 0.0059, 0.8845, 0.6145], ["Hf", 0.1284, 0.6229, 0.696], ["O", 0.7574, 0.1452, 0.7277], ["Hf", 0.3817, 0.551, 0.84], ["Hf", 0.2621, 0.6477, 0.9279], ["Hf", 0.106, 0.3461, 0.763], ["O", 0.6853, 0.5827, 0.6391], ["Hf", 0.6752, 0.863, 0.5645], ["O", 0.1087, 0.2383, 0.8132], ["O", 0.7292, 0.9612, 0.9406], ["O", 0.4216, 0.4688, 0.7888], ["O", 0.3516, 0.5908, 0.532], ["O", 0.7425, 0.5507, 0.7959], ["O", 0.27, 0.0319, 0.9016], ["O", 0.0679, 0.2863, 0.7055], ["O", 0.1654, 0.5577, 0.5799], ["O", 0.7288, 0.3623, 0.6911], ["O", 0.3568, 0.1181, 0.8173], ["O", 0.9131, 0.4926, 0.6662], ["Hf", 0.8437, 0.6709, 0.655], ["Hf", 0.7527, 0.3415, 0.9111], ["Hf", 0.2043, 0.119, 0.8427], ["O", 0.3338, 0.6737, 0.8019], ["Hf", 0.2711, 0.189, 0.9388], ["La", 0.0808, 0.9482, 0.9266], ["O", 0.0755, 0.9796, 0.6704], ["O", 0.9349, 0.8609, 0.8839], ["O", 0.1692, 0.0892, 0.9722], ["O", 0.1526, 0.4976, 0.6539], ["Hf", 0.5105, 0.6296, 0.6425], ["O", 0.4813, 0.4818, 0.6165], ["O", 0.0916, 0.9615, 0.5341], ["O", 0.106, 0.7389, 0.822], ["O", 0.3448, 0.6458, 0.6278], ["Hf", 0.3023, 0.4801, 0.6183], ["O", 0.3606, 0.9048, 0.9745], ["Hf", 0.7567, 0.1018, 0.5553], ["O", 0.1597, 0.7796, 0.9481], ["O", 0.3214, 0.0581, 0.5443], ["O", 0.7028, 0.754, 0.8824], ["O", 0.7708, 0.1699, 0.9072], ["O", 0.8746, 0.0104, 0.8232], ["O", 0.3728, 0.9747, 0.6531], ["Hf", 0.3674, 0.4336, 0.7256], ["Hf", 0.6051, 0.1111, 0.9238], ["O", 0.9226, 0.1842, 0.5385], ["O", 0.4366, 0.4046, 0.8716], ["O", 0.7309, 0.6878, 0.9569], ["O", 0.634, 0.0228, 0.5906], ["O", 0.6009, 0.2902, 0.9351], ["O", 0.0412, 0.1058, 0.8811], ["Hf", 0.5929, 0.6602, 0.9146], ["O", 0.8517, 0.39, 0.9607], ["O", 0.8862, 0.8361, 0.6732], ["Hf", 0.8769, 0.3647, 0.5414], ["Hf", 0.615, 0.2333, 0.7165], ["O", 0.5669, 0.7003, 0.5816], ["O", 0.2391, 0.2465, 0.8827], ["O", 0.6933, 0.3916, 0.8576], ["Hf", 0.2507, 0.9144, 0.5457], ["O", 0.7632, 0.7774, 0.6097], ["Hf", 0.9879, 0.8802, 0.8236], ["O", 0.9745, 0.3622, 0.5971], ["O", 0.3784, 0.1839, 0.6121], ["O", 0.4539, 0.1546, 0.6954], ["Hf", 0.2645, 0.8171, 0.821], ["Hf", 0.5022, 0.0376, 0.8333], ["O", 0.4464, 0.774, 0.6815], ["Hf", 0.9631, 0.1939, 0.6074], ["O", 0.1306, 0.3161, 0.9523], ["O", 0.0737, 0.505, 0.7386], ["O", 0.3283, 0.3807, 0.6672], ["O", 0.2694, 0.3699, 0.5707], ["O", 0.5717, 0.1314, 0.7727], ["O", 0.7961, 0.6723, 0.715], ["O", 0.88, 0.0468, 0.604], ["O", 0.7387, 0.46, 0.5565], ["O", 0.5527, 0.6361, 0.4921], ["O", 0.8803, 0.7676, 0.799], ["Hf", 0.906, 0.3475, 0.6979], ["Hf", 0.3867, 0.9038, 0.9104], ["O", 0.1873, 0.8602, 0.6005], ["O", 0.8852, 0.6022, 0.5923], ["La", 0.445, 0.9867, 0.7278], ["O", 0.2802, 0.5862, 0.7235], ["O", 0.4831, 0.5659, 0.6999], ["O", 0.664, 0.1331, 0.5023], ["O", 0.1503, 0.5717, 0.9654], ["O", 0.2057, 0.782, 0.6846], ["O", 0.306, 0.8456, 0.7576], ["O", 0.5527, 0.8719, 0.5197], ["O", 0.6834, 0.3508, 0.7715], ["O", 0.9021, 0.3212, 0.8726], ["O", 0.3864, 0.8322, 0.5787], ["Hf", 0.2135, 0.4984, 0.5242], ["Hf", 0.8885, 0.151, 0.8619], ["La", 0.6786, 0.736, 0.812], ["O", 0.3585, 0.3462, 0.9659], ["O", 0.2495, 0.0473, 0.726], ["La", 0.0996, 0.3896, 0.8718], ["O", 0.5135, 0.3596, 0.727], ["O", 0.4983, 0.7804, 0.9377], ["O", 0.6312, 0.9503, 0.8097], ["O", 0.6247, 0.1991, 0.6522], ["Hf", 0.4802, 0.4158, 0.9286], ["O", 0.7445, 0.7287, 0.528], ["Hf", 0.4464, 0.7273, 0.5333], ["O", 0.0186, 0.6757, 0.6472], ["O", 0.5911, 0.9863, 0.679], ["O", 0.1508, 0.9521, 0.8312], ["La", 0.536, 0.3121, 0.8147]]}, "structure_after_r2scan": {"lattice_angstrom": [[12.012, 0.0, 0.0], [0.0, 12.012, 0.0], [0.0, 0.0, 32.238]], "sites_fractional": [["In", 0.0303, 0.0918, 0.4982], ["In", 0.2545, 0.2602, 0.4584], ["In", 0.9955, 0.4926, 0.46], ["In", 0.2215, 0.7386, 0.4531], ["In", 0.5473, 0.0117, 0.4769], ["In", 0.7389, 0.2504, 0.455], ["In", 0.4562, 0.5059, 0.4697], ["In", 0.6974, 0.7228, 0.4662], ["P", 0.1182, 0.3697, 0.4138], ["As", 0.3864, 0.1102, 0.4267], ["P", 0.1035, 0.8891, 0.4229], ["As", 0.3696, 0.6279, 0.4119], ["P", 0.6011, 0.3814, 0.4222], ["As", 0.8907, 0.114, 0.4271], ["P", 0.6262, 0.8797, 0.4199], ["As", 0.8613, 0.6283, 0.422], ["In", 0.9962, 0.2403, 0.3722], ["In", 0.2407, 0.991, 0.3757], ["In", 0.0022, 0.7536, 0.3746], ["In", 0.2411, 0.4964, 0.3703], ["In", 0.4975, 0.2442, 0.3742], ["In", 0.7541, 0.9993, 0.3745], ["In", 0.5065, 0.7547, 0.3715], ["In", 0.7392, 0.4958, 0.3747], ["P", 0.125, 0.125, 0.326], ["As", 0.375, 0.375, 0.326], ["P", 0.125, 0.625, 0.326], ["As", 0.375, 0.875, 0.326], ["P", 0.625, 0.125, 0.326], ["As", 0.875, 0.375, 0.326], ["P", 0.625, 0.625, 0.326], ["As", 0.875, 0.875, 0.326], ["In", 0.004, 0.0, 0.2794], ["In", 0.246, 0.25, 0.2794], ["In", 0.004, 0.5, 0.2794], ["In", 0.246, 0.75, 0.2794], ["In", 0.504, 0.0, 0.2794], ["In", 0.746, 0.25, 0.2794], ["In", 0.504, 0.5, 0.2794], ["In", 0.746, 0.75, 0.2794], ["P", 0.125, 0.375, 0.2329], ["As", 0.375, 0.125, 0.2329], ["P", 0.125, 0.875, 0.2329], ["As", 0.375, 0.625, 0.2329], ["P", 0.625, 0.375, 0.2329], ["As", 0.875, 0.125, 0.2329], ["P", 0.625, 0.875, 0.2329], ["As", 0.875, 0.625, 0.2329], ["In", 0.004, 0.25, 0.1863], ["In", 0.246, 0.0, 0.1863], ["In", 0.004, 0.75, 0.1863], ["In", 0.246, 0.5, 0.1863], ["In", 0.504, 0.25, 0.1863], ["In", 0.746, 0.0, 0.1863], ["In", 0.504, 0.75, 0.1863], ["In", 0.746, 0.5, 0.1863], ["P", 0.125, 0.125, 0.1397], ["As", 0.375, 0.375, 0.1397], ["P", 0.125, 0.625, 0.1397], ["As", 0.375, 0.875, 0.1397], ["P", 0.625, 0.125, 0.1397], ["As", 0.875, 0.375, 0.1397], ["P", 0.625, 0.625, 0.1397], ["As", 0.875, 0.875, 0.1397], ["In", 0.0034, 0.0028, 0.0916], ["In", 0.2428, 0.2505, 0.096], ["In", 0.9998, 0.5058, 0.0941], ["In", 0.2546, 0.7392, 0.0933], ["In", 0.5107, 0.9958, 0.0953], ["In", 0.7458, 0.2552, 0.0883], ["In", 0.5025, 0.5053, 0.0897], ["In", 0.753, 0.743, 0.0915], ["P", 0.1117, 0.3673, 0.0516], ["As", 0.3818, 0.1315, 0.0538], ["P", 0.1265, 0.8656, 0.0512], ["As", 0.3653, 0.6166, 0.0385], ["P", 0.6273, 0.3894, 0.0402], ["As", 0.8895, 0.1365, 0.0385], ["P", 0.6256, 0.8694, 0.0469], ["As", 0.8919, 0.6297, 0.0409], ["In", 0.991, 0.2969, 0.9895], ["In", 0.2572, 0.9941, 0.015], ["In", 0.0504, 0.7317, 0.994], ["In", 0.2276, 0.4425, 0.9942], ["In", 0.508, 0.2375, 0.0018], ["In", 0.7451, 0.0028, 0.0047], ["In", 0.4695, 0.7877, 0.0018], ["In", 0.7537, 0.5275, 0.99], ["Hf", 0.4991, 0.0907, 0.6385], ["O", 0.7877, 0.9386, 0.7432], ["Hf", 0.3241, 0.8249, 0.6374], ["Hf", 0.8144, 0.4073, 0.8118], ["O", 0.9356, 0.8484, 0.9676], ["Hf", 0.8125, 0.8273, 0.9262], ["O", 0.1636, 0.2061, 0.5104], ["O", 0.1444, 0.5985, 0.4793], ["O", 0.8923, 0.2171, 0.6602], ["Hf", 0.8949, 0.8119, 0.736], ["La", 0.2397, 0.2015, 0.6804], ["Hf", 0.745, 0.068, 0.7818], ["Hf", 0.1501, 0.921, 0.7194], ["O", 0.6393, 0.5016, 0.9346], ["Hf", 0.4025, 0.7055, 0.7371], ["O", 0.5272, 0.6319, 0.8582], ["O", 0.0202, 0.9255, 0.7594], ["O", 0.4357, 0.1523, 0.9455], ["O", 0.3219, 0.4007, 0.4869], ["La", 0.6627, 0.3774, 0.6224], ["O", 0.156, 0.4783, 0.8082], ["O", 0.027, 0.4471, 0.5219], ["O", 0.5508, 0.706, 0.7615], ["O", 0.421, 0.578, 0.9367], ["La", 0.7784, 0.0278, 0.6727], ["Hf", 0.0479, 0.6044, 0.7933], ["O", 0.8492, 0.3674, 0.4797], ["O", 0.7864, 0.9538, 0.5348], ["Hf", 0.2556, 0.2022, 0.5685], ["O", 0.2439, 0.5506, 0.8804], ["O", 0.3999, 0.9099, 0.8412], ["O", 0.261, 0.3227, 0.7439], ["O", 0.3142, 0.813, 0.502], ["O", 0.5289, 0.9861, 0.8956], ["O", 0.9204, 0.3643, 0.7616], ["O", 0.299, 0.7763, 0.8851], ["O", 0.7788, 0.2611, 0.5811], ["O", 0.8001, 0.2098, 0.8136], ["O", 0.5716, 0.1715, 0.8634], ["Hf", 0.7304, 0.6234, 0.5725], ["O", 0.1287, 0.1741, 0.607], ["Hf", 0.0253, 0.5238, 0.613], ["O", 0.0441, 0.721, 0.7376], ["La", 0.6603, 0.5274, 0.7341], ["O", 0.6259, 0.117, 0.9869], ["O", 0.9489, 0.5165, 0.8288], ["La", 0.008, 0.8912, 0.6137], ["Hf", 0.132, 0.6286, 0.6962], ["O", 0.7612, 0.154, 0.7277], ["Hf", 0.3854, 0.5567, 0.8399], ["Hf", 0.2642, 0.6521, 0.9273], ["Hf", 0.1052, 0.3545, 0.7631], ["O", 0.687, 0.5885, 0.6387], ["Hf", 0.6753, 0.8671, 0.5642], ["O", 0.1116, 0.2441, 0.8128], ["O", 0.7322, 0.9649, 0.9402], ["O", 0.4203, 0.4732, 0.7891], ["O", 0.3548, 0.5897, 0.5284], ["O", 0.7442, 0.5587, 0.7963], ["O", 0.2711, 0.0367, 0.9015], ["O", 0.0657, 0.2921, 0.7058], ["O", 0.1653, 0.5589, 0.5788], ["O", 0.7272, 0.3676, 0.6916], ["O", 0.3601, 0.1223, 0.8166], ["O", 0.9136, 0.4894, 0.6649], ["Hf", 0.8441, 0.6786, 0.6546], ["Hf", 0.7546, 0.3456, 0.9116], ["Hf", 0.2066, 0.1246, 0.842], ["O", 0.3386, 0.6796, 0.8018], ["Hf", 0.2733, 0.1929, 0.9384], ["La", 0.0818, 0.9544, 0.9268], ["O", 0.0748, 0.9813, 0.671], ["O", 0.938, 0.8654, 0.8839], ["O", 0.1708, 0.095, 0.9727], ["O", 0.155, 0.504, 0.6535], ["Hf", 0.5126, 0.6328, 0.6421], ["O", 0.4841, 0.4847, 0.6159], ["O", 0.092, 0.9641, 0.5342], ["O", 0.1093, 0.7448, 0.822], ["O", 0.3474, 0.6491, 0.6263], ["Hf", 0.3043, 0.4836, 0.6176], ["O", 0.3612, 0.9077, 0.9742], ["Hf", 0.756, 0.1054, 0.5549], ["O", 0.1616, 0.7847, 0.947], ["O", 0.3212, 0.0628, 0.5429], ["O", 0.7056, 0.7595, 0.8824], ["O", 0.7728, 0.1742, 0.9072], ["O", 0.8742, 0.0144, 0.8236], ["O", 0.376, 0.977, 0.6538], ["Hf", 0.3692, 0.4377, 0.7251], ["Hf", 0.6079, 0.1149, 0.9238], ["O", 0.922, 0.1873, 0.5372], ["O", 0.4402, 0.4107, 0.8718], ["O", 0.7348, 0.691, 0.9566], ["O", 0.6348, 0.0264, 0.5907], ["O", 0.6024, 0.2936, 0.9359], ["O", 0.0426, 0.1097, 0.8804], ["Hf", 0.5972, 0.6651, 0.9142], ["O", 0.8551, 0.3949, 0.9609], ["O", 0.8851, 0.8423, 0.6727], ["Hf", 0.8786, 0.3671, 0.5395], ["Hf", 0.6158, 0.2382, 0.716], ["O", 0.5677, 0.704, 0.581], ["O", 0.2412, 0.2503, 0.8823], ["O", 0.6954, 0.3957, 0.8583], ["Hf", 0.2519, 0.9187, 0.5455], ["O", 0.7648, 0.7831, 0.6088], ["Hf", 0.9909, 0.8868, 0.8234], ["O", 0.9765, 0.3671, 0.5946], ["O", 0.3738, 0.1846, 0.6122], ["O", 0.4502, 0.1623, 0.6948], ["Hf", 0.2673, 0.8216, 0.8207], ["Hf", 0.5048, 0.042, 0.834], ["O", 0.4506, 0.7746, 0.6802], ["Hf", 0.9619, 0.1998, 0.6063], ["O", 0.1334, 0.3224, 0.9516], ["O", 0.0696, 0.5154, 0.7385], ["O", 0.3295, 0.3856, 0.6668], ["O", 0.2705, 0.372, 0.5704], ["O", 0.5744, 0.1386, 0.7718], ["O", 0.8029, 0.6755, 0.7151], ["O", 0.8801, 0.0515, 0.6033], ["O", 0.7428, 0.4662, 0.5548], ["O", 0.5542, 0.6428, 0.4916], ["O", 0.8875, 0.7697, 0.7982], ["Hf", 0.9039, 0.3493, 0.6989], ["Hf", 0.388, 0.9083, 0.91], ["O", 0.1903, 0.869, 0.6009], ["O", 0.8875, 0.6083, 0.5922], ["La", 0.4425, 0.9972, 0.7297], ["O", 0.2824, 0.5897, 0.724], ["O", 0.4845, 0.5681, 0.6998], ["O", 0.6618, 0.1381, 0.502], ["O", 0.1531, 0.5782, 0.9657], ["O", 0.21, 0.786, 0.6838], ["O", 0.3076, 0.85, 0.757], ["O", 0.5527, 0.8744, 0.5189], ["O", 0.6866, 0.359, 0.7723], ["O", 0.9044, 0.3263, 0.8731], ["O", 0.3878, 0.8367, 0.578], ["Hf", 0.2091, 0.498, 0.5234], ["Hf", 0.8895, 0.1566, 0.8616], ["La", 0.6818, 0.7436, 0.8117], ["O", 0.3614, 0.3492, 0.9656], ["O", 0.2471, 0.0511, 0.726], ["La", 0.1015, 0.3945, 0.8715], ["O", 0.5141, 0.3619, 0.7288], ["O", 0.501, 0.7848, 0.9371], ["O", 0.6308, 0.9565, 0.8081], ["O", 0.623, 0.2065, 0.6514], ["Hf", 0.4826, 0.421, 0.9287], ["O", 0.7468, 0.7331, 0.5275], ["Hf", 0.4469, 0.731, 0.533], ["O", 0.0179, 0.6783, 0.6482], ["O", 0.5922, 0.9982, 0.681], ["O", 0.1535, 0.9576, 0.8311], ["La", 0.5374, 0.3173, 0.8141]]}, "definitions": "The barrier for holes is the channel's valence edge less the insulator's, and that for electrons is the insulator's conduction edge less the channel's. By our own rule, the glass's valence edge passes over one filled level for every 20 anions, which in oxides usually puts it 0.2 to 0.7 eV under the highest, and with nitrogen can put it further. Its conduction edge passes over up to as many empty levels that are spread over fewer than ten atoms.", "run_times": ["r²SCAN and HSE06 on the channel's crystal in our DFT code (8 atoms): 118 s on 16 vCPUs (AMD EPYC).", "melt, quench and vibrations of the glass with PET-MAD, 6 runs (87 atoms): 775 to 842 s each on 4 vCPUs (Intel Xeon).", "r²SCAN relaxation of the glass in our DFT code, 6 runs (87 atoms): 113 to 552 s each on 16 vCPUs (AMD EPYC, Intel Xeon).", "levels of the glass in our DFT code, once with HSE06 and twice with dielectric-dependent PBE0, 6 runs (87 atoms): 281 to 565 s each on 16 vCPUs (AMD EPYC).", "melt and quench of the insulator on the channel with PET-MAD, 10 runs (245 atoms): 1,143 to 1,489 s each on 16 vCPUs (AMD EPYC).", "r²SCAN relaxation of the stack in our DFT code, 10 runs (245 atoms): 342 to 859 s each on 16 vCPUs (AMD EPYC, Intel Xeon)."]}